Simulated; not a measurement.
{"formula": "ZrTi6Ge4", "space_group": "R-3m", "property": "magnetic ground state among collinear orders", "method": {"name": "r²SCAN", "program": "dft", "known_error": "On metals with no moment on V to Ni or in an f shell in our tests, it told rightly whether a magnet has a net moment or is an antiferromagnet in 4 of 7, gave moments to 7 of 18 that have no magnetic order, and made weak magnets' moments several times too large. Its competing phases and elements may have used any of our builds. Put on one zero, their energies agreed within 0.13 meV per atom in nine of ten, but about one magnetic run in fifty ended in another state."}, "notes": ["The moments are spins alone, and a site's is that within a sphere whose radius is about 0.4 of its atom's shortest bond."], "caution": "Some of these results are doubtful; see the notes after them.", "structure": {"cell": {"a": 5.468, "c": 21.211}, "sites": [["Zr", "3a", 0, 0, 0], ["Ti", "18h", 0.1653, 0.8347, 0.4369], ["Ge", "6c", 0, 0, 0.1269], ["Ge", "6c", 0, 0, 0.3329]], "relaxed_in": "r²SCAN", "starting_structure": "a calculated one from the Open Quantum Materials Database"}, "values": {"magnetic_order": "ferromagnetic", "kind_of_order_is_decided_in_this_method": false, "net_moment_μB_per_formula_unit": 3.46, "magnetisation_T": 0.22, "site_moments_μB": {"Zr": -0.07, "Ti": 0.47}, "spin_polarisation_at_fermi_level_percent": -6, "list_of_orders": [{"order": "parallel spins", "energy_meV_per_magnetic_atom": 0}, {"order": "spins opposed in none of the Ti–Ti pairs at 2.71 Å, none at 2.76 Å, none at 3.10 Å and all at 4.39 Å", "energy_meV_per_magnetic_atom": 2.4}, {"order": "spins opposed in none of the Ti–Ti pairs at 2.71 Å, none at 2.76 Å, all at 3.10 Å and none at 4.39 Å (0.6 μB on Ti)", "energy_meV_per_magnetic_atom": 3.5}, {"order": "spins opposed in 2/3 of the Ti–Ti pairs at 2.71 Å, none at 2.76 Å, 1/3 at 3.10 Å and 2/3 at 4.39 Å (0.4 μB on Ti)", "energy_meV_per_magnetic_atom": 5.5}]}, "ground_state": {"method": "r²SCAN", "program": "dft", "energy_above_hull_meV_per_atom": 116}, "notes_on_the_results": {"notes": ["By their coarse meshes of k-points, the list's energies can be several meV off.", "The polarisation is averaged over about 0.1 eV, and is negative since it favours the minority spin.", "The magnetic order is undecided, since the lowest states are too close to rank with confidence. One of them has opposed spins and no net moment, and the values are for another. DFT often gives a metal weak moments that the real one lacks, so this one's may not be real.", "This is the lowest state found from 14 collinear starts. The list's distances and energies, per Ti, are from rougher runs with fewer k-points, on the structure relaxed from parallel spins. With the full k-points, and relaxed only where that promised a gain, the best other state lies 2.0 meV per Ti higher. The list leaves out further states, from +6.7 up."]}}